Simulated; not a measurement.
{"formula": "BiGaO3", "space_group": "Pcca", "property": "vacancy", "of": {"defect": "O vacancy", "site": ["O", "8f", 0.0973, 0.2311, 0.9479], "charge": 0}, "method": {"name": "r²SCAN supercell, relaxed in a fixed cell", "program": "dft", "known_error": "In 25 pure metals the vacancy's energy was 0.3 eV from the measured one on average and up to 1.1 eV off, and O's in twelve oxides 0.8 eV and up to 1.9; no alloy or metallic compound was checked, and of magnetic compounds only two oxides, whose O vacancies were 0.3 and 0.9 eV too high."}, "notes": ["It is in a supercell of 80 atoms that repeats every 10.9 Å.", "In the compound the chemical potential of O is at most its element's, and wherever it is lower, the vacancy costs less by as much.", "Only the neutral defect was calculated, though in a crystal with a gap a charged one may cost less.", "An element's sites are numbered in the order in which the structure lists them.", "The values leave out spin–orbit coupling.", "The remaining notes are on the crystal's structure and ground state.", "The measured crystal that matches it was made under high pressure, and may be only metastable at normal pressure.", "With spin–orbit coupling a gap in r²SCAN is usually too narrow, so it needn't be nearer the real one than the gap without."], "caution": "The crystal's structure or ground state is in some doubt; see the notes after the results.", "structure": {"cell": {"a": 5.433, "b": 5.14, "c": 9.969}, "sites": [["Bi", "4d", 0.25, 0, 0.1106], ["Ga", "4e", 0.25, 0.5, 0.3573], ["O", "4c", 0, 0.3624, 0.25], ["O", "8f", 0.0973, 0.2311, 0.9479]], "relaxed_in": "r²SCAN", "starting_structure": "a measured one from the Crystallography Open Database"}, "values": {"formation_energy_with_its_atom_put_in_its_element_eV": 4.05, "the_same_with_no_atom_moved_eV": 4.49, "element_as": "O₂ molecules", "change_of_net_moment_muB": 0.0}, "ground_state": {"method": "r²SCAN", "program": "dft", "energy_above_hull_meV_per_atom": 16, "magnetic_order": "none"}, "notes_on_the_results": {"notes": ["Of the sites that DFT relaxed, the cheapest is O2.", "Relaxing moves the nearest atoms: 1 Ga by 0.18 Å inwards; 1 Bi by 0.39 Å inwards. The only distance that shortens by 0.4 Å or more, to under 3.6 Å, is Bi–Ga, from 3.60 to 3.01 Å.", "The crystal's gap in r²SCAN is 2.40 eV, and the vacancy leaves 2.0 electrons in it, about 0.5 eV above the valence band.", "A learned potential (PET-OMat) gave DFT its first guesses, and found no other low minimum by pushing the atoms around this vacancy. From the undistorted crystal, DFT reached the same energy. Also relaxed: O1, 0.38 eV higher (its largest move is Ga's 0.32 Å, its shortest new contact is Ga–Ga at 2.83 Å and its highest filled level lies about 0.3 eV above the valence band).", "The remaining notes are on the crystal's structure and ground state.", "Only estimates put some other structures of this formula higher, so one may still be lower. They rest partly on a stored DFT result in the DFT code's r²SCAN+rVV10, shifted by a fit to the scale of the DFT code's r²SCAN, and partly on a structure that a learned potential relaxed, and DFT didn't.", "Without spin–orbit coupling, a wide gap in r²SCAN of an oxide of Bi is typically within about 10% of the measured edge of absorption."]}, "run_times": {"this_property": ["The learned potential PET-OMat, relaxations of a supercell with a vacancy (79 atoms, 2 defect positions): 78 s on 16 vCPUs (AMD EPYC).", "r²SCAN relaxation in a fixed cell, 6 runs (9 k-points): from 40 s (79 atoms, 6 steps) to 1.8 min (79 atoms, 14 steps) on 16 vCPUs (AMD EPYC), summing to 7.0 min.", "r²SCAN single point, 13 runs (79 atoms): from 28 s (9 k-points) to 80 s (3×3×3 k-mesh) on 16 vCPUs (AMD EPYC), summing to 12 min.", "r²SCAN single point, 2 runs (20 atoms): 10 s (36 k-points) and 18 s (108 k-points) on 4 vCPUs (AMD EPYC).", "Together these used 5.3 vCPU-hours.", "Its runs, timed or not, include those on the perfect crystal, but not any shared ones behind its element's energy."]}}